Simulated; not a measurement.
{"formula": "NdBe13", "space_group": "Fm-3c", "property": "electric field gradients and quadrupole couplings", "method": {"name": "r²SCAN", "program": "our DFT code", "known_error": "In our tests on 74 crystals, 83 quadrupole couplings of various elements lay typically 10% from the measured ones, and within 25% four times in five, though small ones can be far off."}, "notes": ["The gradients are for atoms at rest. Vzz is the tensor's principal value of largest size. A coupling is the size of eQVzz/h, for the isotope's tabulated quadrupole moment Q (Stone, IAEA, INDC(NDS)-0833, 2021). A site's number counts its element's sites in the structure's order.", "In our tests on five metals of lanthanides with 4f in the core, each relaxed in both codes, our DFT code's and VASP's gradients at atoms other than the lanthanide and Pt differed by up to a quarter, and small ones and their asymmetries by more.", "Any hyperfine field from the 4f moments of Nd is left out.", "The remaining notes are on the crystal's structure and ground state.", "Nd is calculated as trivalent, with its 4f electrons held in the core, so their moment and levels are left out. Its PAW file is pslibrary's, regenerated with an added f projector that was set by agreement with VASP."], "structure": {"cell": {"a": 10.312}, "sites": [["Nd", "8a", 0.25, 0.25, 0.25], ["Be", "8b", 0, 0, 0], ["Be", "96i", 0, 0.1125, 0.1757]], "relaxed_in": "r²SCAN", "starting_structure": "a calculated one from the Materials Project"}, "values": {"sites": {"Nd": {"Vzz_1e21_V_per_m2": 0.0}, "Be1": {"Vzz_1e21_V_per_m2": 0.0}, "Be2": {"Vzz_1e21_V_per_m2": 0.14, "asymmetry": 0.45, "Vzz_axis": "towards a neighbouring Be", "isotope": "9Be", "quadrupole_coupling_size_MHz": 0.176, "highest_NQR_line_MHz": 0.091}}}, "ground_state": {"method": "r²SCAN", "program": "our DFT code", "energy_above_hull_meV_per_atom": 0, "magnetic_order_without_4f_moments": "none"}, "run_times": {"this_property": ["Our DFT code, r²SCAN single point with electric field gradients, 2 runs (28 atoms): 7 s (7×7×7 k-mesh) and 7 s (6×6×6 k-mesh) on 4 vCPUs (AMD EPYC)."]}}